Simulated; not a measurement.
{"formula": "Ag2ZnSiO4", "space_group": "I-4", "property": "band gap under pressure", "method": {"name": "r²SCAN, from cells of slightly less and more volume with the shape and atoms relaxed, at 0 K", "program": "dft", "known_error": "In our tests of r²SCAN on nine mostly stiff crystals without moments, the gap's dE/d ln V was on average 1.0 eV from the measured one and its dE/dP 7 meV per GPa, though a soft crystal's error per GPa can be many times that."}, "notes": ["The remaining notes are on the crystal's structure and ground state.", "r²SCAN puts Cu's and Ag's filled d levels too high, so such a compound's gap is typically 0.8 to 1.5 eV too narrow, and can close."], "caution": "Some of these results are doubtful; see the notes after them.", "values": {"gap_slope_with_pressure_meV_per_GPa": 5.5, "gap_slope_with_log_volume_eV": -0.64, "least_direct_gap_slope_with_log_volume_eV": -0.31, "hydrostatic_bulk_modulus_GPa": 117}, "structure": {"cell": {"a": 4.996, "c": 8.272}, "sites": [["Ag", "2a", 0, 0, 0], ["Ag", "2c", 0, 0.5, 0.25], ["Zn", "2b", 0, 0, 0.5], ["Si", "2d", 0, 0.5, 0.75], ["O", "8g", 0.1519, 0.2773, 0.6376]], "relaxed_in": "r²SCAN", "starting_structure": "a calculated one from the Alexandria database"}, "ground_state": {"method": "r²SCAN", "program": "dft", "energy_above_hull_meV_per_atom": 14, "band_gap_eV": 0.89, "magnetic_order": "none"}, "notes_on_the_results": {"notes": ["With 2% less and more volume (steps of 0.02 in ln V), and the shape and atoms relaxed, the pressure changes by +2.43 and −2.25 GPa, which is a bulk modulus of 117 GPa. Each 1% of volume changes a by 0.19% and c by 0.61%.", "The r²SCAN gap changes by +13 meV when squeezed and by −13 meV when stretched, so dE/d ln V is −0.64 eV and dE/dP is 5.5 meV per GPa.", "The least direct gap changes by +7 meV when squeezed and by −5 meV when stretched, so its dE/d ln V is −0.31 eV and its dE/dP is 2.7 meV per GPa.", "A slope of under 1 eV in the volume is within the method's error, so even its sign is unsure."]}, "run_times": {"this_property": ["r²SCAN relaxation in a fixed cell, 7 runs (8 atoms, 432 k-points): from 8 s (2 steps) to 12 s (3 steps) on 16 vCPUs (AMD EPYC), summing to 71 s.", "r²SCAN single point with band energies, 3 runs (8 atoms, bands at 43 k-points): from 12 s (245 k-points) to 12 s (6×6×6 k-mesh) on 4 vCPUs (AMD EPYC), summing to 36 s.", "Together these used 21 vCPU-minutes."]}}